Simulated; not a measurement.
{"formula": "Rb2BeGeBr6", "space_group": "R3", "property": "effective masses", "method": {"name": "r²SCAN+rVV10 without spin–orbit coupling or phonons, as the bare bands' conductivity masses, averaged over each edge's carriers at 300 K", "program": "The DFT code and BoltzTraP2 26.3.1", "known_error": "In our tests against HSE06 with spin–orbit coupling, r²SCAN's mean masses were 8% off for the electrons of 12 semiconductors and 13% off for the holes of nine, which were mostly too light."}, "notes": ["A carrier's mass is the harmonic mean over directions.", "The distance to the next band is the least at one k-point, among the states within 0.1 eV of the edge.", "Coordinates of k are in the reciprocal axes of the conventional cell.", "The remaining notes are on the crystal's structure and ground state.", "The gap of a halide in r²SCAN+rVV10 is typically 25 to 35% too narrow, by our tests."], "caution": "The crystal's structure or ground state is in some doubt; see the notes after the results.", "values": {"electron_mass_mₑ": 0.49, "electron_masses_by_direction_mₑ": {"in the ab plane": 0.47, "along c": 0.54}, "electron_density_of_states_mass_mₑ": 0.48, "effective_density_of_conduction_states_at_300_K_per_cm3": 8.4e+18, "conduction_bottom_at": "zone-boundary point k = (0, 0, 1.5)", "distance_to_the_next_conduction_band_eV": 1.29, "hole_mass_mₑ": 2.2, "hole_masses_by_direction_mₑ": {"in the ab plane": 2.4, "along c": 2.0}, "hole_density_of_states_mass_mₑ": 8.5, "effective_density_of_valence_states_at_300_K_per_cm3": 6.3e+20, "valence_top_at": "near k = (0.51, −0.26, 1.48)", "distance_to_the_next_valence_band_eV": 0.87}, "structure": {"cell": {"a": 7.494, "c": 20.635}, "sites": [["Rb", "3a", 0, 0, 0], ["Rb", "3a", 0, 0, 0.4985], ["Be", "3a", 0, 0, 0.2042], ["Ge", "3a", 0, 0, 0.7478], ["Br", "9b", 0.1383, 0.8042, 0.3538], ["Br", "9b", 0.1486, 0.3496, 0.8619]], "relaxed_in": "r²SCAN+rVV10", "starting_structure": "a calculated one from the Alexandria database"}, "ground_state": {"method": "r²SCAN+rVV10", "program": "dft", "energy_above_hull_meV_per_atom": 49, "magnetic_order": "none"}, "notes_on_the_results": {"notes": ["The valence band comes within 0.02 eV of its top at the zone-boundary point k = (0, 0.5, 1) too.", "The remaining notes are on the crystal's structure and ground state.", "The crystal's relaxation moved far from the starting structure."]}, "run_times": {"this_property": ["r²SCAN+rVV10 single point with band energies, 2 runs (10 atoms, 3×3×3 k-mesh): 11 s (bands at 1 k-point) and 17 s (bands at 35 k-points) on 4 vCPUs (Intel Xeon).", "r²SCAN+rVV10 single point with band energies, 4 runs (10 atoms, 3×3×3 k-mesh): from 11 s (bands at 266 k-points) to 31 s (bands at 320 k-points) on 16 vCPUs, summing to 84 s.", "BoltzTraP2, band interpolation and Boltzmann transport (10 atoms, 2 bands, 510 irreducible k-points): 4 s on 4 vCPUs (AMD EPYC).", "Together these used 25 vCPU-minutes."]}}